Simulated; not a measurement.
{"formula": "Y3Au3Al8", "space_group": "C2/m", "property": "relaxed structure and formation energy", "method": {"name": "r²SCAN", "program": "our DFT code", "known_error": "On alloys and other crystals with few anions or none in our tests, it missed measured formation enthalpies by 0.05 eV per atom and volumes by 1.5% on average. Its competing phases and elements may have used any of our builds. Put on one zero, their energies agreed within 0.13 meV per atom in nine of ten, but about one magnetic run in fifty ended in another state."}, "notes": ["A learned potential took the relaxation's first steps, and DFT finished it. No distortion of lower symmetry was looked for, except any that an order of spins or orbitals brings, so the crystal may be unstable against one.", "The values with spin–orbit coupling rest on a further run, with no atom moved. All the others leave it out. In our tests on six compounds, our DFT code and VASP differed by 0.01 eV per atom on average in the coupling's effect on the formation energy.", "The hull is built from a list of measured and predicted phases of these elements, in the same method. Most of those were relaxed by a learned potential and then loosely by DFT, which in a few left the potential's cell as it was.", "In our tests the cohesive energies of 22 transition metals missed by 0.4 eV per atom on average, and a compound carries its elements' errors in proportion.", "The states at the Fermi level are averaged over about 0.1 eV.", "A label such as Y1 counts that element's sites, in the structure's order.", "The formation energy is relative to hcp Y (ferromagnetic in r²SCAN, unlike the real metal; the moments lower that metal by about 40 meV per Y atom), fcc Au and fcc Al.", "Our list of phases has no other structure of this formula, so none was compared."], "structure": {"cell": {"a": 15.878, "b": 4.347, "c": 9.658, "beta": 127.07}, "sites": [["Y", "2a", 0, 0, 0], ["Y", "4i", 0.2984, 0, 0.299], ["Au", "2c", 0, 0, 0.5], ["Au", "4i", 0.3478, 0, 0.71], ["Al", "4i", 0.1388, 0, 0.8575], ["Al", "4i", 0.1466, 0, 0.4273], ["Al", "4i", 0.3418, 0, 0.9681], ["Al", "4i", 0.4989, 0, 0.3088]], "relaxed_in": "r²SCAN", "before_relaxation": {"source": "a calculated one from the Alexandria database", "space_group": "C2/m", "cell": {"a": 15.948, "b": 4.373, "c": 9.763, "beta": 127.32}, "sites": [["Y", "2a", 0, 0, 0], ["Y", "4i", 0.2999, 0, 0.3023], ["Au", "2c", 0, 0, 0.5], ["Au", "4i", 0.3469, 0, 0.7078], ["Al", "4i", 0.1404, 0, 0.8608], ["Al", "4i", 0.1445, 0, 0.4253], ["Al", "4i", 0.3421, 0, 0.9658], ["Al", "4i", 0.4972, 0, 0.3065]]}}, "values": {"formation_energy_eV_per_atom": -0.628, "energy_above_hull_meV_per_atom": 50, "cohesive_energy_eV_per_atom": 4.3, "band_gap_eV": 0.0, "states_at_fermi_level_per_eV_per_atom": 0.45, "unenhanced_sommerfeld_coefficient_mJ_per_K2_per_mol_of_atoms": 1.06, "density_g_per_cm3": 6.7, "volume_Å3_per_atom": 18.99, "magnetic_order": "none", "formation_energy_with_spin_orbit_eV_per_atom": -0.649, "band_gap_with_spin_orbit_eV": 0.0, "states_at_fermi_level_with_spin_orbit_per_eV_per_atom": 0.44, "dimensions_of_bonding": 3, "is_polar": false, "nearest_neighbours_Å": {"Au–Al": 2.55, "Al–Al": 2.65, "Y–Al": 3.07}, "neighbours": {"Y1": "8 Al (4 at 3.19, 2 at 3.23 and 2 at 3.30 Å), 4 Au at 3.20 Å and 2 Y at 3.78 Å [4 more Al at 3.70 Å]", "Y2": "11 Al at 3.07 to 3.65 Å, 5 Au (2 at 3.14, 2 at 3.35 and 1 at 3.55 Å) and 1 Y at 3.78 Å", "Au1": "8 Al (2 at 2.76, 2 at 2.81 and 4 at 2.85 Å) and 4 Y at 3.35 Å [cuboctahedron]", "Au2": "5 Al (2 at 2.55, 2 at 2.58 and 1 at 2.67 Å) and 4 Y (2 at 3.14 and 2 at 3.20 Å)", "Al1": "5 Al (2 at 2.65, 1 at 2.72 and 2 at 2.80 Å), 1 Au at 2.76 Å and 4 Y (2 at 3.13, 1 at 3.23 and 1 at 3.40 Å)", "Al2": "4 Au (2 at 2.58, 1 at 2.67 and 1 at 2.81 Å), 2 Al at 2.88 Å and 4 Y (2 at 3.11, 1 at 3.30 and 1 at 3.31 Å)", "Al3": "1 Au at 2.55 Å, 4 Al (2 at 2.65, 1 at 2.67 and 1 at 2.72 Å) and 4 Y (2 at 3.07 and 2 at 3.19 Å)", "Al4": "3 Au (1 at 2.55 and 2 at 2.85 Å), 5 Al (1 at 2.67, 2 at 2.80 and 2 at 2.88 Å) and 2 Y at 3.13 and 3.16 Å"}, "shortest_distances_of_other_pairs_Å": {"Au–Au": 3.95}, "lowest_mixture_of_other_formulas": [{"formula": "YAuAl3", "space_group": "I4mm", "share_of_atoms": 0.595, "formation_energy_eV_per_atom": -0.65, "structure_is_by_analogy": true}, {"formula": "Y3Au4Al7", "space_group": "C2/m", "share_of_atoms": 0.333, "formation_energy_eV_per_atom": -0.75, "structure_is_from": "Alexandria"}, {"formula": "YAl2", "space_group": "Fd-3m", "share_of_atoms": 0.071, "formation_energy_eV_per_atom": -0.581, "structure_is_from": "the Materials Project"}], "energy_above_that_mixture_meV_per_atom": 50}, "notes_on_the_results": {"notes": ["The relaxed crystal is itself among the listed phases, one from Alexandria.", "No lower state came from starting with parallel or opposed spins. The first, coarse run had moments, which died in the relaxation."]}, "run_times": {"relaxation_and_ground_state": ["The learned potential PET-MAD, first guess at the structure, which DFT may not use (14 atoms): 13 s on 4 vCPUs (AMD EPYC).", "Our DFT code, r²SCAN single point, 4 runs (14 atoms): from 16 s (135 k-points, light settings) to 21 s (144 k-points, light settings) on 4 vCPUs (AMD EPYC), summing to 76 s.", "Our DFT code, r²SCAN single point, 11 runs: from 7 s (14 atoms, 160 k-points, light settings) to 28 s (28 atoms, 72 k-points, spin-polarised, light settings) on 16 vCPUs (AMD EPYC), summing to 2.9 min.", "Our DFT code, r²SCAN relaxation, 2 runs (14 atoms, 135 k-points, spin-polarised, 6 steps): 24 to 39 s each on 16 vCPUs (AMD EPYC).", "Our DFT code, r²SCAN single point with band energies (14 atoms, 160 k-points, bands at 270 k-points): 12 s on 16 vCPUs (AMD EPYC).", "Our DFT code, r²SCAN single point with density of states (14 atoms, 81 k-points, 648-point k-mesh for the density of states): 12 s on 16 vCPUs (AMD EPYC).", "Our DFT code, r²SCAN+SOC single point with density of states (14 atoms, 81 k-points, 648-point k-mesh for the density of states): 36 s on 16 vCPUs (AMD EPYC).", "Together these used 85 vCPU-minutes."]}}